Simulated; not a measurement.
{"formula": "CsPbBrCl2", "space_group": "P4/mbm", "property": "effective masses", "method": {"name": "r²SCAN+rVV10 without spin–orbit coupling or phonons, as the bare bands' conductivity masses, averaged over each edge's carriers at 300 K", "program": "The DFT code and BoltzTraP2 26.3.1", "known_error": "Without spin–orbit coupling, masses in compounds of Tl, Pb, Bi, Po or At can be far off, and in our tests on two lead chalcogenides were about four times the measured ones or more."}, "notes": ["A carrier's mass is the harmonic mean over directions.", "The distance to the next band is the least at one k-point, among the states within 0.1 eV of the edge.", "Spin–orbit coupling on its heavy atoms can change the masses markedly.", "The remaining notes are on the crystal's structure and ground state.", "Without spin–orbit coupling, the gap in r²SCAN+rVV10 of a halide of Tl or Pb is typically about 10% too narrow.", "With spin–orbit coupling a gap in r²SCAN+rVV10 is usually too narrow, so it needn't be nearer the real one than the gap without."], "values": {"electron_mass_mₑ": 0.26, "electron_masses_by_direction_mₑ": {"in the ab plane": 1.2, "along c": 0.1}, "electron_density_of_states_mass_mₑ": 0.52, "effective_density_of_conduction_states_at_300_K_per_cm3": 9.3e+18, "conduction_bottom_at": "Z", "distance_to_the_next_conduction_band_eV": 0.44, "hole_mass_mₑ": 0.28, "hole_masses_by_direction_mₑ": {"in the ab plane": 0.37, "along c": 0.19}, "hole_density_of_states_mass_mₑ": 0.28, "effective_density_of_valence_states_at_300_K_per_cm3": 3.8e+18, "valence_top_at": "Z", "distance_to_the_next_valence_band_eV": 1.08}, "structure": {"cell": {"a": 7.732, "c": 5.985}, "sites": [["Cs", "2c", 0, 0.5, 0.5], ["Pb", "2a", 0, 0, 0], ["Br", "2b", 0, 0, 0.5], ["Cl", "4g", 0.178, 0.678, 0]], "relaxed_in": "r²SCAN+rVV10", "starting_structure": "a calculated one, made by putting other elements into a structure from the Materials Project or the Crystallography Open Database and relaxing it with the learned potential PET-OMat"}, "ground_state": {"method": "r²SCAN+rVV10", "program": "dft", "energy_above_hull_meV_per_atom": 11, "magnetic_order": "none"}, "run_times": {"this_property": ["r²SCAN+rVV10 single point with band energies (10 atoms, 36 k-points, bands at 26 k-points): 14 s on 4 vCPUs (Intel Xeon).", "r²SCAN+rVV10 single point with band energies, 5 runs (10 atoms, 36 k-points): from 5 s (bands at 75 k-points) to 17 s (bands at 320 k-points) on 16 vCPUs, summing to 50 s.", "BoltzTraP2, band interpolation and Boltzmann transport (10 atoms, 3 bands, 455 irreducible k-points): 6 s on 4 vCPUs (Intel Xeon).", "Together these used 15 vCPU-minutes."]}}